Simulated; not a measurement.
{"material": "amorphous Ga₂₉Ge₁₂Te₅₉", "family": "selector and phase-change alloys", "design": {"base": "Te", "second": "Ga", "second_percent": 29, "third": "Ge", "third_percent": 12, "fourth": null, "fourth_percent": 0}, "nominal_atomic_percent": {"Ga": 29.0, "Ge": 12.0, "Te": 59.0}, "method": "One cell of this glass, which learned potentials quenched from the melt and DFT then relaxed. One cell's values scatter about the glass's. The melts were cooled under a load, which was chosen to bring six trial glasses near their measured densities. So fast a quench leaves more disorder than a real glass has, and the composition may really crystallise or unmix. VASP then calculated the cells in r²SCAN+rVV10 at one k-point, without spin. A cell counts as relaxed if no force is over 0.15 eV/Å. A learned potential proposes how the ions follow a strain or a field, and directions in which it slides are pinned. That can leave one cell's modulus a fifth too high. The moduli are Voigt's averages, an upper bound. Neighbours are counted within 0.4 Å of the sum of their covalent radii but not across four-membered rings, and their means are over the atoms. The mean bond length averages each kind of bond's median. The formation energy is from the elements' crystals and molecules, whose runs had their own cutoff and k-meshes, with no correction. The electrons' responses are plain r²SCAN's. The spectrum is of independent electrons on a finer mesh, with the empty bands raised by HSE06's shift. Tauc's line is fitted where α is 100,000 to 400,000 per cm. The index is at 1550 nm, from that spectrum alone. The index leaves out the defects' absorption, below the Tauc gap or under 0.25 eV in r²SCAN. A nearly gapless cell's index can be a fifth from the others'.", "check_against_measurements": {"summary": "Against measurements on chalcogenide films and glasses, this method's mean error, and its root-mean-square error in a change, were: density 3% low and 4% (32 cases, and 1 with no value); Young's modulus 14% low and 20% (32 cases); index 7% high and 11% (18 cases); dielectric constant κ 4% high and 24% (8 cases, and 2 with no value); Tauc gap 22% low and 29% (27 cases). Over amorphous materials of all sorts, they were 1% high and 2% for 50 bond lengths, and 1% high and 13% for 53 coordination numbers. Between like materials the Tauc gap did no better than predicting no change. There were too few cases to judge dielectric constant κ. No formation energy or thermal conductivity was compared.", "properties": {"density": {"bar": "met", "least_change_taken_as_resolved": "10%"}, "Young's modulus": {"bar": "missed, with an error in a change of 20%, against a bar of 13% and 44% for predicting no change", "least_change_taken_as_resolved": "22%"}, "refractive index": {"bar": "missed, with an error in a change of 11%, against a bar of 3.5% and 22% for predicting no change", "least_change_taken_as_resolved": "13%"}, "mean bond length": {"bar": "missed, with an error in a change of 2.7% among films, against a bar of 2% and 22% for predicting no change", "least_change_taken_as_resolved": "4%"}, "mean coordination number": {"bar": "missed, with an error in a change of 13% (15% among films), against a bar of 10% and 69% for predicting no change", "least_change_taken_as_resolved": "17%"}}, "failed": {"Tauc gap, between like materials": "an error in a change of 29%, against a bar of 9% and 24% for predicting no change"}}, "atoms_in_the_cell": {"Ga": 28, "Ge": 12, "Te": 58}, "density_g_per_cm3": 5.447, "youngs_modulus_gpa": 29.794, "mean_coordination": 3.082, "mean_bond_length_angstrom": 2.683, "formation_energy_ev_per_atom": -0.182, "bulk_modulus_gpa": 20.952, "shear_modulus_gpa": 11.795, "failures": [], "structure_from_the_learned_potential": {"cubic_cell_side_angstrom": 14.632, "positions_angstrom": {"Ga": [[9.098, 5.86, 5.301], [11.93, 10.317, 0.814], [2.892, 4.97, 2.532], [14.59, 9.08, 2.251], [5.993, 14.275, 2.941], [6.886, 0.744, 13.79], [9.402, 5.394, 10.218], [1.444, 6.703, 4.888], [7.606, 12.088, 7.655], [4.584, 13.271, 11.237], [10.678, 12.307, 8.228], [13.865, 0.574, 11.596], [5.79, 8.552, 1.589], [2.978, 11.879, 2.982], [0.285, 1.337, 5.763], [9.274, 0.059, 6.271], [7.898, 8.129, 7.38], [1.731, 12.14, 10.018], [1.966, 3.776, 8.857], [5.377, 3.183, 1.884], [4.573, 2.726, 10.768], [11.999, 4.116, 12.956], [2.828, 0.369, 8.2], [9.303, 4.219, 0.459], [2.91, 5.737, 11.15], [12.756, 4.9, 4.798], [14.296, 12.827, 3.359], [4.763, 6.273, 5.196]], "Ge": [[5.57, 7.705, 9.567], [4.893, 5.71, 13.862], [5.11, 8.644, 11.989], [12.26, 1.002, 3.199], [9.783, 1.142, 10.493], [14.585, 13.129, 14.425], [8.073, 11.16, 1.251], [13.557, 7.05, 10.288], [5.792, 11.715, 0.16], [12.474, 7.646, 13.877], [0.749, 0.65, 9.577], [13.201, 10.695, 10.563]], "Te": [[1.648, 13.972, 2.07], [7.57, 9.531, 3.183], [2.093, 3.21, 11.577], [8.247, 7.851, 9.989], [12.393, 10.383, 8.11], [2.865, 7.574, 13.064], [8.983, 5.97, 2.539], [14.089, 5.724, 12.737], [6.835, 14.574, 7.113], [14.589, 13.1, 8.406], [14.336, 9.688, 14.343], [11.848, 5.976, 2.346], [0.913, 10.622, 4.173], [6.061, 11.253, 12.213], [6.933, 3.338, 14.385], [6.037, 9.937, 7.352], [2.844, 4.395, 5.129], [3.362, 8.42, 5.344], [9.756, 10.293, 14.014], [14.195, 2.965, 3.746], [5.052, 12.391, 4.415], [8.622, 13.607, 2.259], [0.983, 9.746, 10.628], [9.874, 1.873, 4.296], [2.237, 13.523, 12.222], [5.576, 5.168, 11.221], [11.642, 5.708, 8.933], [10.718, 3.9, 6.239], [6.253, 0.691, 11.234], [5.439, 6.007, 2.568], [11.604, 3.047, 0.723], [13.064, 14.078, 5.311], [11.618, 8.82, 11.584], [9.91, 5.741, 12.903], [2.562, 0.231, 5.625], [8.808, 11.96, 9.971], [9.193, 14.346, 14.234], [9.586, 12.078, 5.729], [1.826, 6.364, 8.896], [3.0, 3.077, 0.809], [6.819, 5.666, 6.711], [4.293, 2.655, 8.174], [8.317, 3.19, 9.44], [4.049, 12.682, 8.747], [0.761, 6.539, 2.25], [12.33, 12.785, 1.595], [10.014, 8.196, 5.953], [12.055, 8.887, 3.082], [11.122, 0.326, 8.183], [3.732, 10.199, 0.939], [6.05, 1.997, 4.026], [4.871, 14.239, 0.473], [14.358, 1.164, 14.068], [6.818, 7.754, 13.848], [14.364, 2.63, 8.009], [13.838, 6.799, 6.158], [12.117, 2.517, 10.912], [12.594, 12.856, 11.942]]}}, "structure_relaxed_by_dft": {"cubic_cell_side_angstrom": 14.608, "positions_angstrom": {"Ga": [[9.122, 5.858, 5.344], [11.887, 10.275, 0.898], [2.904, 4.951, 2.464], [0.009, 9.053, 2.236], [6.006, 14.308, 2.92], [6.962, 0.724, 13.737], [9.289, 5.419, 10.221], [1.471, 6.657, 4.904], [7.573, 12.041, 7.53], [4.7, 13.234, 11.264], [10.712, 12.193, 8.145], [13.794, 0.614, 11.544], [5.718, 8.622, 1.446], [3.048, 11.834, 2.826], [0.321, 1.281, 5.753], [9.31, 0.049, 6.259], [7.879, 8.105, 7.441], [1.792, 12.055, 10.034], [1.956, 3.756, 8.814], [5.337, 3.143, 1.794], [4.619, 2.769, 10.737], [11.887, 4.08, 12.959], [2.861, 0.379, 8.203], [9.249, 4.195, 0.52], [2.818, 5.668, 11.232], [12.774, 4.837, 4.849], [14.326, 12.787, 3.352], [4.808, 6.255, 5.138]], "Ge": [[5.469, 7.882, 9.722], [4.865, 5.79, 13.864], [4.633, 9.098, 12.044], [12.205, 0.969, 3.242], [9.739, 1.097, 10.46], [14.523, 13.112, 14.38], [8.017, 11.188, 1.312], [13.553, 7.027, 10.334], [5.828, 11.726, 0.075], [12.441, 7.592, 13.898], [0.738, 0.579, 9.538], [13.215, 10.668, 10.572]], "Te": [[1.662, 13.956, 2.03], [7.444, 9.477, 3.165], [2.089, 3.086, 11.488], [8.204, 7.896, 10.046], [12.375, 10.198, 8.125], [2.636, 7.23, 13.266], [9.055, 6.008, 2.54], [14.016, 5.617, 12.767], [6.82, 14.537, 6.961], [14.6, 12.954, 8.394], [14.261, 9.691, 14.32], [11.942, 5.912, 2.33], [1.019, 10.59, 4.126], [6.426, 11.453, 12.173], [6.93, 3.319, 14.306], [5.985, 9.885, 7.399], [2.889, 4.349, 5.059], [3.376, 8.379, 5.368], [9.713, 10.286, 14.059], [14.189, 2.895, 3.735], [5.082, 12.359, 4.332], [8.658, 13.632, 2.287], [1.031, 9.655, 10.741], [9.903, 1.936, 4.402], [2.326, 13.389, 12.265], [5.483, 5.255, 11.174], [11.489, 5.949, 8.872], [10.776, 3.939, 6.402], [6.303, 0.75, 11.183], [5.408, 6.049, 2.461], [11.521, 2.986, 0.747], [13.073, 13.992, 5.328], [11.594, 8.816, 11.631], [9.804, 5.708, 12.929], [2.593, 0.157, 5.611], [8.794, 12.021, 9.858], [9.256, 14.292, 14.214], [9.619, 12.043, 5.645], [1.785, 6.352, 8.954], [2.959, 3.084, 0.726], [6.82, 5.669, 6.738], [4.31, 2.678, 8.135], [8.333, 3.196, 9.316], [4.096, 12.663, 8.772], [0.747, 6.491, 2.237], [12.315, 12.752, 1.629], [9.982, 8.24, 5.955], [12.112, 8.805, 3.153], [11.147, 0.262, 8.197], [3.64, 10.218, 0.744], [6.005, 2.064, 3.996], [4.939, 14.228, 0.445], [14.349, 1.161, 14.024], [6.596, 7.976, 13.656], [14.338, 2.576, 7.972], [13.845, 6.771, 6.162], [12.049, 2.565, 10.854], [12.513, 12.865, 11.901]]}}, "run_times": ["melt and quench on a learned NEP in LAMMPS, and an anneal on PET-MAD-S 1.6, 6 runs (98 to 102 atoms): 916 to 1,143 s each on 4 vCPUs (AMD EPYC).", "r²SCAN+rVV10 relaxation in VASP, 6 runs (98 to 102 atoms): 462 to 1,713 s each on 16 vCPUs (AMD EPYC, Intel Xeon).", "r²SCAN response to a field in VASP, 4 runs (98 to 102 atoms): 1,345 to 3,645 s each on 16 vCPUs (AMD EPYC, Intel Xeon).", "r²SCAN+rVV10 force constants in VASP, 4 runs (98 to 102 atoms): 588 to 974 s each on 16 vCPUs (AMD EPYC, Intel Xeon).", "r²SCAN+rVV10 elastic constants in VASP, 6 runs (98 to 102 atoms): 957 to 1,953 s each on 16 vCPUs (AMD EPYC, Intel Xeon).", "HSE06 levels in VASP, 4 runs (98 to 102 atoms): 214 to 521 s each on 16 vCPUs (AMD EPYC).", "r²SCAN optical spectrum in VASP, 4 runs (98 to 102 atoms): 650 to 1,079 s each on 16 vCPUs (AMD EPYC)."]}